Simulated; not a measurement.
{"formula": "KAu5", "space_group": "P6/mmm", "property": "electron–phonon coupling and superconductivity", "method": {"name": "Harmonic phonons and their coupling to the electrons by linear response in r²SCAN, without spin–orbit coupling, and then the isotropic Eliashberg equations, with an assumed μ* of 0.13, the conventional value (arXiv:cond-mat/9604124), which we take at the phonons' root mean square energy", "program": "dft", "known_error": "In our tests on 39 superconductors it gave 0.3 to 5.5 times the measured transition temperature, and typically 1.3 times, on 20 its λ was typically 1.5 times the value inferred from experiment, and a few metals that hardly superconduct, or don't, got transitions of up to 12 K."}, "notes": ["The mesh of phonons stands for a supercell 11 Å wide. The electrons' smearing of 0.4 eV, with which the phonons were calculated, can hide a weak charge-density wave. For the sums over the Fermi surface, the phonons and their coupling were interpolated onto a much denser mesh.", "Spin–orbit coupling is left out, which may matter with Au.", "A transition temperature of zero means that none was found down to 0.1 K."], "structure": {"cell": {"a": 5.739, "c": 4.498}, "sites": [["K", "1a", 0, 0, 0], ["Au", "2c", "1/3", "2/3", 0], ["Au", "3g", 0.5, 0, 0.5]], "relaxed_in": "r²SCAN", "starting_structure": "a measured one from the Crystallography Open Database"}, "values": {"electron_phonon_coupling_lambda": 0.31, "lambda_by_the_element_that_moves": {"K": 0.02, "Au": 0.29}, "three_lowest_branches_share_of_lambda_percent": 33, "most_strongly_coupled_share_of_the_zone_that_gives_half_of_lambda_percent": 42, "superconducting_temperature_K": 0.0, "superconducting_temperature_at_other_mu_star_K": {"0.10": 0, "0.16": 0}, "superconducting_temperature_anisotropic_K": 0.0, "sommerfeld_coefficient_with_phonon_enhancement_mJ_per_K2_per_mol_of_formula_units": 4.2, "states_of_both_spins_at_fermi_level_per_eV_per_atom": 0.22, "plasma_energy_eV": 5.6, "root_mean_square_fermi_speed_1e6_m_per_s": 1.07, "coupling_weighted_logarithmic_mean_phonon_energy_meV": 7.2, "coupling_weighted_root_mean_square_phonon_energy_meV": 8.4, "lambda_times_mean_square_phonon_energy_meV2": 22, "phonon_energy_below_which_half_of_lambda_lies_meV": 6.8, "highest_phonon_energy_meV": 23}, "ground_state": {"method": "r²SCAN", "program": "dft", "energy_above_hull_meV_per_atom": 0, "magnetic_order": "none"}, "notes_on_the_results": {"notes": ["With an eighth of the points on the mesh for the Fermi surface, λ comes out 4% higher. The full mesh's density of states is within 3% of the converged one. The phonons' own mesh wasn't refined. At q = (0, 0, 0.5) and q = (0.5, 0, 0.5) in the reciprocal axes of the cell that is given, where a distortion would double the primitive cell, the phonons are merely interpolated, so an instability there could be missed."]}, "run_times": {"this_property": ["r²SCAN single point, 2 runs (6 atoms): 4 s (80 k-points) and 10 s (891 k-points) on 4 vCPUs (AMD EPYC).", "r²SCAN relaxation (6 atoms, 441 k-points, 4 steps): 10 s on 4 vCPUs (AMD EPYC).", "r²SCAN DFPT electron–phonon coupling with its ground state, Boltzmann resistivity and Eliashberg equations (6 atoms, 324 k-points, 12-point q-mesh, 6,144-point fine k- and q-mesh): 5.2 min on 60 vCPUs (Intel Xeon).", "Together these used 5.3 vCPU-hours."]}}